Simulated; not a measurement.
{"material": "BaSn₀.₇₅Ge₀.₂₅O₃/Ba₀.₅Sr₀.₅Zr₀.₂₅Hf₀.₇₅O₃ on Ba₀.₅Sr₀.₅Zr₀.₂₅Hf₀.₇₅O₃(001)", "family": "junctions of perovskite oxides", "design": {"substrate": "Ba0.5Sr0.5Zr0.25Hf0.75O3", "face": "001", "first": "BaSn0.75Ge0.25O3", "second": "Ba0.5Sr0.5Zr0.25Hf0.75O3"}, "junction": "BaSn₀.₇₅Ge₀.₂₅O₃/Ba₀.₅Sr₀.₅Zr₀.₂₅Hf₀.₇₅O₃ on Ba₀.₅Sr₀.₅Zr₀.₂₅Hf₀.₇₅O₃(001)", "structure": "perovskite", "substrate": "Ba₀.₅Sr₀.₅Zr₀.₂₅Hf₀.₇₅O₃", "face": "(001)", "method": {"program": "dft", "version": "0.2.0 for most permittivities and relaxations of superlattices", "settings": "PAW at 520 eV. Each layer is relaxed in r²SCAN as a strained bulk crystal. Its band edges are those of a dielectric-dependent hybrid, which is PBE0 with its share of exact exchange set once to the inverse of the layer's electronic permittivity in r²SCAN. r²SCAN adds the shifts from a finer k-mesh and from spin–orbit coupling. The potentials at the atoms of an r²SCAN superlattice line up the two layers, whose middles are held while the interfaces relax, and the barriers are the mean of its two interfaces'."}, "check_against_measurements": {"summary": "The barrier for holes was compared with five measured junctions (Schafranek et al., 2011; Treske et al., 2015; Baniecki et al., 2017; Kim et al., 2019; Hoffmann et al., 2026), which are too few for a verdict. Two of the five are photoemission values that their authors think 0.3 and 0.4 eV too small, and two more junctions were left out since laboratories disagree. Its mean error was 0.58 eV in a value, more than the measured values' mean size of 0.34 eV, and 0.43 eV in a change between two junctions, which beats predicting no change (0.73 eV) only through one of the five. Two barriers calculated as 1.1 eV were measured as 0.16 and 0.30 eV, and one calculated as −0.54 eV as 0.15 eV. HSE06, which hadn't been chosen beforehand, did better on the same five, with 0.37 eV in a value and 0.16 eV in a change. The barrier for electrons did worse than predicting no change, with a mean error of 1.2 eV on six junctions, whose values were derived from valence offsets and gaps, or from tunnelling fits that their authors call underestimates (Kim et al., 2017 and 2019; Cho et al., 2021). Alloys and the gaps are unchecked.", "properties": {"barrier for holes": {"bar": "missed, with too few cases, an error in a change of 0.43 eV, against a bar of 0.35 and 0.73 for predicting no change, and an error in a value of 0.58 eV, against a bar of 0.17", "least_change_taken_as_resolved": "0.75 eV"}}, "failed": {"barrier for electrons": "an error in a change of 0.83 eV, against a bar of 0.13 and 0.27 for predicting no change"}}, "warnings": "An alloy is one small ordered cell, the interfaces are undoped, and the atoms don't vibrate. Whether a layer could be grown, or would relax its strain, separate or take another structure, is untested. Each bulk layer keeps a centre of inversion, so a ferroelectric is calculated unpolarised. The superlattice's free planes can polarise. In five junctions with a titanate, barring their moves in the plane changed the r²SCAN line-up by up to 0.05 eV. Relaxed in the DFT code's r²SCAN, eleven alloys' lattice constants lay from 0.1% below to 0.8% above the interpolated ones, so an alloy's strains can be out by that much. Two B cations in equal amounts are in rock-salt order, whose gap may be far from a random alloy's. The layers share an AO plane at one interface and a BO₂ plane at the other, and the barriers are the mean of the two. Those planes leave no charge even where the cations' valences differ, so any electron gas is left out.", "definitions": "The barrier for electrons is the second layer's conduction edge less the first's, and that for holes is the first's valence edge less the second's. Of the four methods, the last is the result, and the only one that the check against measurements speaks of. The substrate only sets the lattice in the plane. Strain is positive under tension, against a lattice that in an alloy is interpolated linearly between calculated ones.", "barriers_from_the_first_layer_into_the_second_eV": {"r²SCAN": {"electrons": 3.184, "holes": 0.191}, "HSE06": {"electrons": 3.354, "holes": 0.066}, "dielectric-dependent hybrid": {"electrons": 3.469, "holes": 0.206}, "that hybrid with spin–orbit coupling": {"electrons": 3.423, "holes": 0.212}}, "calculated_alignment": "straddling (type I)", "layers": [{"material": "BaSn₀.₇₅Ge₀.₂₅O₃", "is_an_ordered_model_of_an_alloy": true, "strains_along_the_cell_vectors_in_the_plane_percent": [1.49, 1.49], "principal_strains_in_the_plane_percent": [1.49, 1.49], "strain_along_the_growth_percent": -1.01, "mean_bonds_A": {"Sn–O": 2.08, "Ge–O": 1.968}, "mean_B_O_B_angles_degrees": {"in the plane": 180.0, "across the plane": 180.0}, "electronic_permittivity_r2scan": 4.65, "share_of_exact_exchange": 0.215, "orbitals_of_the_edges_r2scan": {"valence": {"O 2p": 0.999}, "conduction": {"O 2s": 0.252, "O 2p": 0.008, "Sn 5s": 0.551, "Ge 4s": 0.151, "Ba 5s": 0.005, "Ba 6s": 0.033}}, "gap_eV": {"r²SCAN": 0.905, "HSE06": 1.859, "dielectric-dependent hybrid": 2.221, "that hybrid with spin–orbit coupling": 2.222}, "structure_before_relaxing_A": {"symbols": ["O", "O", "O", "O", "O", "O", "O", "O", "O", "O", "O", "O", "Sn", "Sn", "Sn", "Ge", "Ba", "Ba", "Ba", "Ba"], "cell": [[5.853, 0.0, 0.0], [0.0, 5.853, 0.0], [0.0, 0.0, 8.083884]], "positions": [[1.316925, 1.609575, -0.202091], [4.243425, 1.316925, 0.202091], [1.609575, 4.536075, -0.202091], [4.536075, 4.243425, 0.202091], [0.292658, 0.0, 2.020971], [2.633842, 2.9265, 2.020971], [1.316925, 1.609575, 4.244033], [4.243425, 1.316925, 3.839851], [1.609575, 4.536075, 4.244033], [4.536075, 4.243425, 3.839851], [-0.292658, 0.0, 6.062913], [3.219158, 2.9265, 6.062913], [0.0, 0.0, 0.0], [2.9265, 2.9265, 0.0], [0.0, 0.0, 4.041942], [2.9265, 2.9265, 4.041942], [2.9265, 0.0, 2.020971], [0.0, 2.9265, 2.020971], [2.9265, 0.0, 6.062913], [0.0, 2.9265, 6.062913]]}, "structure_after_relaxing_A": {"symbols": ["O", "O", "O", "O", "O", "O", "O", "O", "O", "O", "O", "O", "Sn", "Sn", "Sn", "Ge", "Ba", "Ba", "Ba", "Ba"], "cell": [[5.853, 0.0, 0.0], [0.0, 5.853, 0.0], [-8e-06, -5e-06, 8.07388]], "positions": [[1.469036, 1.469129, 8.073743], [4.383865, 1.469041, 0.000163], [1.469127, 4.383954, 8.073716], [4.383956, 4.383866, 0.000137], [0.000228, -2e-05, 2.029993], [2.926287, 2.92652, 2.133378], [1.511804, 1.511783, 4.037067], [4.341219, 1.511798, 4.036786], [1.511774, 4.341197, 4.037093], [4.341189, 4.341212, 4.036812], [5.852764, 1.5e-05, 6.043886], [2.926705, 2.926475, 5.940501], [-0.0, 0.0, 0.0], [2.9265, 2.9265, 0.0], [-4e-06, -3e-06, 4.03694], [2.926496, 2.926497, 4.03694], [2.926495, -4e-06, 2.068038], [1.6e-05, 2.926499, 2.068037], [2.926497, -1e-06, 6.005842], [-2.3e-05, 2.926496, 6.005842]]}}, {"material": "Ba₀.₅Sr₀.₅Zr₀.₂₅Hf₀.₇₅O₃", "is_an_ordered_model_of_an_alloy": true, "strains_along_the_cell_vectors_in_the_plane_percent": [0.0, 0.0], "principal_strains_in_the_plane_percent": [0.0, 0.0], "strain_along_the_growth_percent": 0.06, "mean_bonds_A": {"Zr–O": 2.098, "Hf–O": 2.084}, "mean_B_O_B_angles_degrees": {"in the plane": 167.0, "across the plane": 163.8}, "electronic_permittivity_r2scan": 4.25, "share_of_exact_exchange": 0.235, "orbitals_of_the_edges_r2scan": {"valence": {"O 2p": 0.996}, "conduction": {"O 2p": 0.019, "Zr 4d": 0.334, "Hf 5d": 0.646}}, "gap_eV": {"r²SCAN": 4.279, "HSE06": 5.279, "dielectric-dependent hybrid": 5.895, "that hybrid with spin–orbit coupling": 5.857}, "structure_before_relaxing_A": {"symbols": ["O", "O", "O", "O", "O", "O", "O", "O", "O", "O", "O", "O", "Zr", "Hf", "Hf", "Hf", "Ba", "Sr", "Ba", "Sr"], "cell": [[5.853, 0.0, 0.0], [0.0, 5.853, 0.0], [0.0, 0.0, 8.277]], "positions": [[1.316925, 1.609575, -0.206935], [4.243425, 1.316925, 0.206935], [1.609575, 4.536075, -0.206935], [4.536075, 4.243425, 0.206935], [0.292636, 0.0, 2.06925], [2.633864, 2.9265, 2.06925], [1.316925, 1.609575, 4.345435], [4.243425, 1.316925, 3.931565], [1.609575, 4.536075, 4.345435], [4.536075, 4.243425, 3.931565], [-0.292636, 0.0, 6.20775], [3.219136, 2.9265, 6.20775], [0.0, 0.0, 0.0], [2.9265, 2.9265, 0.0], [0.0, 0.0, 4.1385], [2.9265, 2.9265, 4.1385], [2.9265, 0.0, 2.06925], [0.0, 2.9265, 2.06925], [2.9265, 0.0, 6.20775], [0.0, 2.9265, 6.20775]]}, "structure_after_relaxing_A": {"symbols": ["O", "O", "O", "O", "O", "O", "O", "O", "O", "O", "O", "O", "Zr", "Hf", "Hf", "Hf", "Ba", "Sr", "Ba", "Sr"], "cell": [[5.853, 0.0, 0.0], [0.0, 5.853, 0.0], [0.004606, -0.00307, 8.28231]], "positions": [[1.318146, 1.621968, 7.997679], [4.258701, 1.342347, -0.018487], [1.598905, 4.507583, 8.300797], [4.539459, 4.227962, 0.284631], [0.155289, 0.255946, 2.079332], [2.697794, 2.750686, 2.071404], [1.364933, 1.562661, 4.42077], [4.327023, 1.397141, 4.160474], [1.530583, 4.452789, 4.121837], [4.492673, 4.287269, 3.861541], [5.702317, -0.259016, 6.202978], [3.159812, 3.099243, 6.210906], [-0.0, 0.0, 0.0], [2.9265, 2.9265, 0.0], [0.002303, -0.001535, 4.141155], [2.928803, 2.924965, 4.141155], [2.958023, -0.028027, 2.075899], [0.048046, 2.890112, 2.084624], [2.899583, 0.024957, 6.206411], [-0.04344, 2.959818, 6.197686]]}}], "superlattice": {"thicknesses_A": {"Ba₀.₅Sr₀.₅Zr₀.₂₅Hf₀.₇₅O₃": 22.8, "BaSn₀.₇₅Ge₀.₂₅O₃": 26.2}, "atoms_held": [1, 3, 6, 8, 11, 14, 17, 20, 23, 26, 29, 31, 34, 36, 39, 42, 45, 48, 51, 53, 56, 59, 63, 66, 70, 73, 76, 79, 82, 85, 89, 92, 95, 98, 102, 105, 108, 111, 115, 118], "structure_before_relaxing_A": {"symbols": ["O", "O", "O", "O", "O", "O", "O", "O", "O", "O", "O", "O", "O", "O", "O", "O", "O", "O", "O", "O", "O", "O", "O", "O", "O", "O", "O", "O", "O", "O", "O", "O", "O", "Zr", "Zr", "Zr", "Hf", "Hf", "Hf", "Hf", "Hf", "Hf", "Hf", "Hf", "Ba", "Ba", "Ba", "Sr", "Sr", "Sr", "Ba", "Ba", "Sr", "Sr", "Sr", "O", "O", "O", "O", "O", "O", "O", "O", "O", "O", "O", "O", "O", "O", "O", "O", "O", "O", "O", "O", "O", "O", "O", "O", "O", "O", "O", "O", "O", "O", "O", "O", "O", "O", "O", "O", "O", "O", "O", "Sn", "Sn", "Sn", "Sn", "Sn", "Sn", "Sn", "Sn", "Sn", "Sn", "Ge", "Ge", "Ge", "Ba", "Ba", "Ba", "Ba", "Ba", "Ba", "Ba", "Ba", "Ba", "Ba", "Ba", "Ba", "Ba"], "cell": [[5.853, 0.0, 0.0], [0.0, 5.853, 0.0], [0.01264, -0.008459, 49.016462]], "positions": [[1.326181, 1.616579, 48.731831], [1.318146, 1.621968, 7.997679], [1.322752, 1.618898, 16.279989], [4.263307, 1.339277, 8.263823], [4.267913, 1.336207, 16.546133], [1.594299, 4.510653, 0.018487], [1.598905, 4.507583, 8.300797], [1.603511, 4.504513, 16.583107], [4.544065, 4.224892, 8.566941], [4.548671, 4.221822, 16.849251], [0.155289, 0.255946, 2.079332], [0.159895, 0.252876, 10.361642], [0.164501, 0.249806, 18.643952], [2.697794, 2.750686, 2.071404], [2.7024, 2.747616, 10.353714], [2.707006, 2.744546, 18.636024], [1.364933, 1.562661, 4.42077], [1.369539, 1.559591, 12.70308], [1.374145, 1.556521, 20.98539], [4.327023, 1.397141, 4.160474], [4.331629, 1.394071, 12.442784], [4.336235, 1.391001, 20.725094], [1.530583, 4.452789, 4.121837], [1.535189, 4.449719, 12.404147], [1.539795, 4.446649, 20.686457], [4.492673, 4.287269, 3.861541], [4.497279, 4.284199, 12.143851], [4.501885, 4.281129, 20.426161], [5.702317, 5.593984, 6.202978], [5.706923, 5.590914, 14.485288], [3.159812, 3.099243, 6.210906], [3.164418, 3.096173, 14.493216], [3.169024, 3.093103, 22.775526], [0.0, 0.0, -0.0], [0.004606, 5.84993, 8.28231], [0.009212, 5.84686, 16.56462], [2.931106, 2.92343, 8.28231], [2.935712, 2.92036, 16.56462], [0.002303, 5.851465, 4.141155], [0.006909, 5.848395, 12.423465], [0.011515, 5.845325, 20.705775], [2.928803, 2.924965, 4.141155], [2.933409, 2.921895, 12.423465], [2.938015, 2.918825, 20.705775], [2.958023, 5.824973, 2.075899], [2.962629, 5.821903, 10.358209], [2.967235, 5.818833, 18.640519], [0.048046, 2.890112, 2.084624], [0.052652, 2.887042, 10.366934], [0.057258, 2.883972, 18.649244], [2.899583, 0.024957, 6.206411], [2.904189, 0.021887, 14.488721], [5.80956, 2.959818, 6.197686], [5.814166, 2.956748, 14.479996], [5.818772, 2.953678, 22.762306], [1.481708, 1.46069, 24.794686], [1.4817, 1.460685, 32.868566], [1.481692, 1.46068, 40.942446], [4.396529, 1.460597, 24.794986], [4.396521, 1.460592, 32.868866], [4.396513, 1.460587, 40.942746], [4.383865, 1.469041, 0.000163], [1.481799, 4.375515, 24.794659], [1.481791, 4.37551, 32.868539], [1.481783, 4.375505, 40.942419], [4.39662, 4.375422, 24.79496], [4.396612, 4.375417, 32.86884], [4.396604, 4.375412, 40.94272], [4.383956, 4.383866, 0.000137], [0.012892, 5.844536, 26.824816], [0.012884, 5.844531, 34.898696], [0.012876, 5.844526, 42.972576], [2.938951, 2.918076, 26.928201], [2.938943, 2.918071, 35.002081], [2.938935, 2.918066, 43.075961], [1.524468, 1.503339, 28.83189], [1.52446, 1.503334, 36.90577], [1.524452, 1.503329, 44.97965], [4.353883, 1.503354, 28.831609], [4.353875, 1.503349, 36.905489], [4.353867, 1.503344, 44.979369], [1.524438, 4.332753, 28.831916], [1.52443, 4.332748, 36.905796], [1.524422, 4.332743, 44.979676], [4.353853, 4.332768, 28.831635], [4.353845, 4.332763, 36.905515], [4.353837, 4.332758, 44.979395], [0.012436, 5.844576, 22.764829], [0.012428, 5.844571, 30.838709], [0.01242, 5.844566, 38.912589], [0.012412, 5.844561, 46.986469], [2.939369, 2.918031, 30.735324], [2.939361, 2.918026, 38.809204], [2.939353, 2.918021, 46.883084], [0.012664, 5.844556, 24.794823], [0.012656, 5.844551, 32.868703], [0.012648, 5.844546, 40.942583], [2.939164, 2.918056, 24.794823], [2.939156, 2.918051, 32.868703], [2.939148, 2.918046, 40.942583], [2.9265, 2.9265, 0.0], [0.01266, 5.844553, 28.831763], [0.012652, 5.844548, 36.905643], [0.012644, 5.844543, 44.979523], [2.93916, 2.918053, 28.831763], [2.939152, 2.918048, 36.905643], [2.939144, 2.918043, 44.979523], [2.939159, 5.844552, 26.862861], [2.939151, 5.844547, 34.936741], [2.939143, 5.844542, 43.010621], [0.01268, 2.918055, 26.86286], [0.012672, 2.91805, 34.93674], [0.012664, 2.918045, 43.01062], [2.939169, 5.84456, 22.726785], [2.939161, 5.844555, 30.800665], [2.939153, 5.84455, 38.874545], [2.939145, 5.844545, 46.948425], [0.012641, 2.918052, 30.800665], [0.012633, 2.918047, 38.874545], [0.012625, 2.918042, 46.948425]]}, "structure_after_relaxing_A": {"symbols": ["O", "O", "O", "O", "O", "O", "O", "O", "O", "O", "O", "O", "O", "O", "O", "O", "O", "O", "O", "O", "O", "O", "O", "O", "O", "O", "O", "O", "O", "O", "O", "O", "O", "Zr", "Zr", "Zr", "Hf", "Hf", "Hf", "Hf", "Hf", "Hf", "Hf", "Hf", "Ba", "Ba", "Ba", "Sr", "Sr", "Sr", "Ba", "Ba", "Sr", "Sr", "Sr", "O", "O", "O", "O", "O", "O", "O", "O", "O", "O", "O", "O", "O", "O", "O", "O", "O", "O", "O", "O", "O", "O", "O", "O", "O", "O", "O", "O", "O", "O", "O", "O", "O", "O", "O", "O", "O", "O", "O", "Sn", "Sn", "Sn", "Sn", "Sn", "Sn", "Sn", "Sn", "Sn", "Sn", "Ge", "Ge", "Ge", "Ba", "Ba", "Ba", "Ba", "Ba", "Ba", "Ba", "Ba", "Ba", "Ba", "Ba", "Ba", "Ba"], "cell": [[5.853, 0.0, 0.0], [0.0, 5.853, 0.0], [0.01264, -0.008459, 49.016462]], "positions": [[1.506256, 1.442972, 48.923646], [1.318146, 1.621968, 7.997679], [1.325315, 1.616415, 16.290467], [4.263307, 1.339277, 8.263823], [4.2701, 1.33544, 16.543856], [1.45169, 4.343667, 0.04208], [1.598905, 4.507583, 8.300797], [1.606333, 4.504669, 16.573533], [4.544065, 4.224892, 8.566941], [4.552457, 4.218626, 16.844123], [0.109376, 0.177188, 2.090459], [0.159895, 0.252876, 10.361642], [0.151857, 0.23121, 18.644194], [2.764992, 2.809561, 2.071607], [2.7024, 2.747616, 10.353714], [2.719011, 2.766019, 18.637466], [1.325014, 1.601487, 4.369134], [1.369539, 1.559591, 12.70308], [1.322285, 1.61043, 20.926409], [4.284542, 1.345493, 4.157362], [4.331629, 1.394071, 12.442784], [4.291097, 1.352122, 20.704755], [1.583342, 4.499615, 4.135571], [1.535189, 4.449719, 12.404147], [1.583231, 4.497854, 20.685054], [4.548974, 4.232888, 3.90089], [4.497279, 4.284199, 12.143851], [4.537468, 4.249498, 20.490334], [5.709727, 5.599926, 6.207952], [5.706923, 5.590914, 14.485288], [3.155386, 3.08508, 6.207588], [3.164418, 3.096173, 14.493216], [3.087521, 3.024573, 22.775141], [0.015152, -0.000498, 0.039336], [0.004606, 5.84993, 8.28231], [0.009063, 5.8425, 16.561904], [2.931106, 2.92343, 8.28231], [2.93771, 2.920406, 16.564256], [-0.002124, 5.83985, 4.154726], [0.006909, 5.848395, 12.423465], [0.017496, 5.853197, 20.697902], [2.936121, 2.928563, 4.135757], [2.933409, 2.921895, 12.423465], [2.929673, 2.911918, 20.706551], [2.943715, 5.832557, 2.060475], [2.962629, 5.821903, 10.358209], [2.971055, 5.814074, 18.641273], [0.040002, 2.875763, 2.062987], [0.052652, 2.887042, 10.366934], [0.058854, 2.875397, 18.663156], [2.89523, 0.029125, 6.207501], [2.904189, 0.021887, 14.488721], [5.805964, 2.962206, 6.195267], [5.814166, 2.956748, 14.479996], [5.830654, 2.942136, 22.80405], [1.471752, 1.46489, 24.665926], [1.4817, 1.460685, 32.868566], [1.482733, 1.459426, 40.930405], [4.439709, 1.501951, 24.765506], [4.396521, 1.460592, 32.868866], [4.398635, 1.459982, 40.939185], [4.409692, 1.497946, 0.036699], [1.434091, 4.339723, 24.775144], [1.481791, 4.37551, 32.868539], [1.482329, 4.375411, 40.939692], [4.374702, 4.405352, 24.911791], [4.396612, 4.375417, 32.86884], [4.398268, 4.375641, 40.947927], [4.384885, 4.36397, 0.145818], [0.066989, 5.902057, 26.825999], [0.012884, 5.844531, 34.898696], [0.02712, 5.857613, 42.967733], [2.897377, 2.873605, 26.933049], [2.938943, 2.918071, 35.002081], [2.926083, 2.901279, 43.064319], [1.523902, 1.50801, 28.871215], [1.52446, 1.503334, 36.90577], [1.529739, 1.503474, 45.006989], [4.34634, 1.5022, 28.833469], [4.353875, 1.503349, 36.905489], [4.351332, 1.504478, 44.97586], [1.527631, 4.33382, 28.830846], [1.52443, 4.332748, 36.905796], [1.532803, 4.330545, 44.97455], [4.352505, 4.333877, 28.798725], [4.353845, 4.332763, 36.905515], [4.353442, 4.326522, 44.938908], [-0.08469, 5.686905, 22.765498], [0.001703, 5.833824, 30.837097], [0.01242, 5.844566, 38.912589], [-0.029301, 5.801631, 46.96475], [2.951678, 2.933048, 30.739369], [2.939361, 2.918026, 38.809204], [2.979919, 2.95829, 46.876213], [0.001459, 5.840638, 24.782926], [0.012656, 5.844551, 32.868703], [0.014311, 5.844609, 40.938847], [2.940766, 2.928825, 24.82088], [2.939156, 2.918051, 32.868703], [2.939764, 2.916784, 40.940283], [2.92647, 2.911068, 0.003162], [0.013822, 5.848306, 28.829918], [0.012652, 5.844548, 36.905643], [0.013147, 5.838807, 44.969314], [2.927923, 2.908809, 28.839688], [2.939152, 2.918048, 36.905643], [2.951401, 2.923544, 44.970121], [2.936885, 5.843826, 26.874154], [2.939151, 5.844547, 34.936741], [2.939734, 5.846101, 43.001614], [0.007276, 2.920953, 26.860091], [0.012672, 2.91805, 34.93674], [0.018107, 2.914822, 43.003942], [2.924923, 5.855027, 22.784915], [2.940497, 5.841219, 30.804535], [2.939153, 5.84455, 38.874545], [2.942401, 5.842759, 46.923054], [0.008367, 2.920814, 30.802066], [0.012633, 2.918047, 38.874545], [0.020339, 2.910471, 46.936556]]}}, "run_times": ["r²SCAN relaxation of a strained layer in the DFT code, 4 runs (20 atoms): 55 to 126 s each on 16 vCPUs (AMD EPYC, Intel Xeon).", "r²SCAN bands and permittivity of a strained layer in the DFT code, 2 runs (20 atoms): 229 to 259 s each on 16 vCPUs (Intel Xeon).", "r²SCAN, HSE06, dielectric-dependent hybrid and spin–orbit levels of a strained layer in the DFT code, 2 runs (20 atoms): 236 to 375 s each on 16 vCPUs (Intel Xeon).", "r²SCAN relaxation of the superlattice (120 atoms): 357 s on 16 vCPUs (Intel Xeon)."]}